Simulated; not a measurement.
{"material": "amorphous SiO₂/largely crystalline HfO₂ with an oxide layer of 50% Al and 50% B", "family": "dipole layers between amorphous silica and largely crystalline hafnia", "design": {"dopant": "Al", "codopant": "B", "share": 50}, "added_cations_1e14_per_cm2": {"Al": 3.63, "B": 3.63}, "method": "Learned potentials made this structure. NEP89 quenched the two films, and PET-MAD relaxed them, and then, with every mass set to 25 u, melted the middle of the stack at 5000 K, held it at 3200 K for 4.5 ps, cooled it to 1400 K in 9 ps and then to 100 K, and relaxed it. r²SCAN at 500 eV (PAW, Γ point, dipole correction) then relaxed it for up to 12 steps, towards 0.12 eV/Å. Atoms tagged 0 stayed where the potentials put them, and those tagged 2 moved as one body. The undoped stacks' and crystalline oxides' values were calculated beforehand in the DFT code, with the same PAW files. A threshold shift is the vacuum step of a blank, which is the same stack with a layer of HfO₂, less this stack's.", "check_against_measurements": "This method missed its check: for six elements, differences between mean shifts were 0.32 V off, where 0.25 was allowed and predicting no change gives 0.44. That supports a large change's direction, and not its size. The other quantities are unchecked. Measured with Al alone, in other stacks: +40 mV for each 10¹⁴/cm² (Suarez-Segovia et al., IEEE Electron Device Letters), and +0.12 V for 0.56 nm of its oxide (Zheng et al., IEEE Transactions on Electron Devices, 2022). No measured shift was compared for B.", "limits": "There is no silicon channel, gate metal or fixed charge, and the layer was put at the interface by hand. The potentials have no explicit long-range electrostatics. PET-MAD's energies favour large dipoles more than r²SCAN's do, so it probably exaggerates differences between layers. The slab's free faces can set its gap. The melt's height is fixed by an assumed volume for each oxide, which the added thickness mostly repeats.", "note": "This is one small glass. Its step scatters from glass to glass by 0.6 to 1.2 V, depending on the layer, so only the mean of many is a prediction. A state's shares are as the DFT code divides it among the atoms, and another division would give other shares.", "zero_of_the_shifts": "The blank only adds HfO₂ to HfO₂, which should shift nothing, yet its vacuum step lies 0.26 ± 0.05 V from that of the stack with no layer, for an unknown cause. So the zero of these shifts is unsure by about that much, and those from the blank were mostly more negative than the measured ones.", "threshold_shift_of_all_cells_V": {"mean": 0.003, "standard_error": 0.094, "cells": 128, "mean_from_the_stack_with_no_layer": 0.268}, "r2SCAN": {"vacuum_step_hafnia_less_silica_eV": -0.89, "slab_gap_eV": 4.232, "highest_filled_state_shares": {"O": 0.95, "Si": 0.0, "Hf": 0.03, "Al": 0.01, "B": 0.01}, "lowest_empty_state_shares": {"O": 0.4, "Si": 0.0, "Hf": 0.6, "Al": 0.0, "B": 0.0}, "threshold_shift_V": -0.68, "largest_force_left_eV_per_angstrom": 0.046, "dopants": {"Al": {"effective_coordination_number": 3.88, "oxygen_bond_angstrom": 1.773, "share_of_its_oxygens_on_Si": 0.13, "share_of_its_oxygens_on_Hf": 0.6}, "B": {"effective_coordination_number": 2.96, "oxygen_bond_angstrom": 1.376, "share_of_its_oxygens_on_Si": 0.17, "share_of_its_oxygens_on_Hf": 0.5}}, "Si_O_Si_bridges": 46, "oxygens_on_one_Si": 4, "O_O_bonds": 0}, "structure_from_the_learned_potentials": {"cell_angstrom": [10.5, 10.5, 29.0], "elements": "O Si Si O O Si Si O O Si O O O O O O Si Si O O O O O Si O O O O O Si O O Si Si Si O O O O O Si O Si O O Si O Si O O O O O O Si Si Si O Si O Si O O O O O Si Si Si O O O O O O O Hf O O Hf Hf O Hf O Hf O O Hf O O O Hf O O Hf O Hf O O Hf O O O O Hf O O O Hf Hf O O O Hf O Hf O Hf O O O Hf O Hf O Hf O O O Hf O O Hf O O Hf O Hf O O O Hf O O O O O Al B O O Al O O O B Al Al O O O B B O", "tags": "01110110100100100000110011110000010110001101001101000110001101001101100012212112121121211212222111121122221221122221211121122112121112212211212211111111111111111111", "positions_angstrom": [[3.617, 1.126, 7.609], [0.216, 0.671, 11.782], [7.801, 0.63, 12.028], [7.882, 0.824, 10.4], [2.63, 7.328, 5.782], [6.855, 4.803, 11.039], [3.102, 1.397, 11.71], [6.095, 4.151, 6.019], [6.389, 4.382, 12.61], [1.507, 3.139, 6.405], [9.418, 0.23, 6.236], [1.983, 8.388, 10.141], [2.141, 4.634, 6.166], [0.182, 6.115, 6.228], [6.296, 3.354, 10.428], [10.441, 2.784, 6.073], [6.279, 2.517, 6.209], [1.749, 6.162, 6.558], [7.219, 9.412, 7.088], [8.988, 1.961, 8.159], [3.66, 10.426, 12.084], [8.54, 9.058, 15.956], [2.459, 2.173, 5.508], [8.832, 9.543, 7.189], [3.935, 8.794, 16.332], [4.72, 8.153, 11.463], [8.499, 7.805, 11.092], [2.331, 8.097, 12.629], [9.32, 8.074, 6.792], [2.61, 7.685, 8.878], [4.846, 8.746, 6.549], [6.202, 2.205, 7.808], [6.778, 5.261, 7.01], [8.145, 8.181, 12.681], [9.443, 6.507, 7.164], [10.469, 1.207, 10.257], [6.707, 1.663, 12.616], [1.699, 2.822, 8.0], [9.465, 6.393, 8.796], [7.808, 2.2, 5.758], [1.15, 8.165, 11.5], [5.989, 6.087, 10.646], [3.26, 8.761, 6.325], [0.258, 6.806, 11.206], [5.09, 1.649, 5.493], [9.194, 1.832, 6.534], [2.959, 1.609, 10.105], [3.772, 8.881, 12.552], [9.324, 9.931, 8.687], [8.438, 5.173, 10.886], [3.969, 6.852, 9.191], [2.619, 8.9, 7.803], [6.53, 4.688, 8.509], [0.36, 9.554, 11.729], [5.639, 2.832, 12.937], [3.077, 2.262, 8.636], [6.088, 8.315, 7.455], [6.265, 6.781, 6.965], [9.3, 6.542, 10.445], [1.567, 1.425, 12.308], [3.602, 1.123, 5.978], [4.18, 2.508, 12.251], [8.343, 5.433, 6.665], [1.749, 6.509, 8.166], [7.357, 9.625, 12.47], [9.324, 8.564, 13.744], [5.746, 3.326, 8.886], [9.15, 0.89, 9.379], [5.194, 7.379, 10.134], [5.972, 8.356, 9.088], [3.092, 10.142, 5.475], [4.138, 3.494, 8.736], [4.632, 0.372, 15.354], [0.176, 7.881, 21.501], [0.225, 9.632, 23.456], [9.346, 9.706, 19.545], [1.591, 9.63, 21.981], [6.525, 7.908, 17.536], [3.832, 8.541, 19.12], [6.84, 2.624, 22.0], [0.135, 8.002, 19.328], [5.429, 0.879, 21.511], [8.054, 9.534, 17.842], [4.735, 6.143, 18.101], [9.432, 4.375, 23.092], [1.122, 6.193, 19.828], [8.284, 9.628, 23.521], [0.44, 4.338, 19.394], [7.628, 2.094, 15.684], [7.951, 4.374, 21.713], [7.027, 4.363, 17.902], [6.84, 6.125, 21.999], [3.027, 9.629, 23.516], [8.286, 6.128, 23.521], [1.591, 2.63, 21.978], [6.463, 0.443, 17.56], [4.952, 6.847, 16.3], [1.038, 3.818, 17.555], [10.358, 10.302, 15.047], [6.843, 9.626, 21.995], [1.404, 9.741, 19.792], [1.704, 4.574, 15.018], [5.47, 2.624, 23.472], [5.424, 4.373, 21.513], [1.59, 6.131, 21.981], [2.706, 7.881, 21.697], [9.125, 5.074, 18.989], [7.954, 7.876, 21.708], [9.43, 7.877, 23.091], [5.294, 4.456, 19.176], [6.49, 6.049, 19.938], [5.426, 7.87, 21.513], [8.284, 2.624, 23.525], [9.432, 0.877, 23.09], [5.471, 6.122, 23.472], [2.613, 9.554, 18.018], [0.174, 4.379, 21.5], [5.564, 0.958, 19.257], [3.832, 5.493, 15.486], [6.538, 9.621, 19.768], [0.227, 2.63, 23.457], [5.679, 1.921, 16.099], [6.667, 2.715, 19.877], [4.173, 4.378, 23.094], [5.469, 9.626, 23.462], [2.792, 2.608, 18.019], [1.446, 2.482, 19.814], [2.708, 0.878, 21.695], [9.438, 2.627, 19.488], [4.173, 7.877, 23.094], [3.381, 4.087, 19.184], [9.284, 0.683, 17.584], [10.48, 0.885, 19.303], [2.704, 4.382, 21.697], [0.226, 6.128, 23.458], [5.581, 7.788, 19.355], [0.179, 0.884, 21.499], [4.174, 0.877, 23.092], [1.161, 8.3, 17.68], [1.32, 0.948, 17.449], [7.957, 0.876, 21.705], [8.117, 6.068, 17.334], [3.028, 2.629, 23.508], [3.027, 6.131, 23.513], [4.43, 8.83, 14.049], [5.437, 3.065, 14.491], [3.317, 3.226, 16.16], [0.314, 4.282, 15.986], [9.413, 9.316, 14.928], [8.93, 7.626, 18.325], [8.34, 4.021, 14.416], [8.081, 3.629, 19.14], [9.932, 2.694, 15.609], [9.316, 0.994, 12.571], [9.602, 5.502, 16.282], [4.321, 9.569, 15.236], [10.382, 1.029, 16.269], [7.25, 5.344, 14.092], [6.679, 5.997, 15.654], [5.055, 2.629, 17.931], [3.644, 0.778, 18.732], [2.95, 4.417, 15.518], [8.56, 2.94, 15.19], [7.409, 6.846, 13.211]]}, "structure_after_r2SCAN": {"cell_angstrom": [10.5, 10.5, 29.0], "elements": "O Si Si O O Si Si O O Si O O O O O O Si Si O O O O O Si O O O O O Si O O Si Si Si O O O O O Si O Si O O Si O Si O O O O O O Si Si Si O Si O Si O O O O O Si Si Si O O O O O O O Hf O O Hf Hf O Hf O Hf O O Hf O O O Hf O O Hf O Hf O O Hf O O O O Hf O O O Hf Hf O O O Hf O Hf O Hf O O O Hf O Hf O Hf O O O Hf O O Hf O O Hf O Hf O O O Hf O O O O O Al B O O Al O O O B Al Al O O O B B O", "tags": "01110110100100100000110011110000010110001101001101000110001101001101100012212112121121211212222111121122221221122221211121122112121112212211212211111111111111111111", "positions_angstrom": [[3.617, 1.126, 7.609], [0.162, 0.654, 11.779], [7.745, 0.575, 12.002], [7.84, 0.788, 10.378], [2.63, 7.328, 5.782], [6.836, 4.773, 11.02], [3.044, 1.358, 11.686], [6.095, 4.151, 6.019], [6.297, 4.332, 12.559], [1.507, 3.139, 6.405], [9.418, 0.23, 6.236], [1.948, 8.364, 10.134], [2.141, 4.634, 6.166], [0.182, 6.115, 6.228], [6.312, 3.317, 10.405], [10.441, 2.784, 6.073], [6.279, 2.517, 6.209], [1.749, 6.162, 6.558], [7.219, 9.412, 7.088], [8.988, 1.961, 8.159], [3.605, 10.385, 12.049], [8.39, 8.905, 15.775], [2.459, 2.173, 5.508], [8.832, 9.543, 7.189], [3.725, 8.715, 16.197], [4.708, 8.124, 11.442], [8.421, 7.758, 11.016], [2.293, 8.072, 12.61], [9.32, 8.074, 6.792], [2.61, 7.685, 8.878], [4.846, 8.746, 6.549], [6.202, 2.205, 7.808], [6.778, 5.261, 7.01], [8.066, 8.094, 12.606], [9.443, 6.507, 7.164], [10.423, 1.224, 10.268], [6.626, 1.596, 12.572], [1.699, 2.822, 8.0], [9.465, 6.393, 8.796], [7.808, 2.2, 5.758], [1.106, 8.149, 11.491], [5.975, 6.057, 10.619], [3.26, 8.761, 6.325], [0.209, 6.794, 11.21], [5.09, 1.649, 5.493], [9.194, 1.832, 6.534], [2.917, 1.578, 10.083], [3.738, 8.841, 12.509], [9.324, 9.931, 8.687], [8.423, 5.13, 10.873], [3.969, 6.852, 9.191], [2.619, 8.9, 7.803], [6.53, 4.688, 8.509], [0.321, 9.543, 11.692], [5.572, 2.779, 12.893], [3.077, 2.262, 8.636], [6.088, 8.315, 7.455], [6.265, 6.781, 6.965], [9.275, 6.505, 10.43], [1.522, 1.396, 12.305], [3.602, 1.123, 5.978], [4.122, 2.473, 12.2], [8.343, 5.433, 6.665], [1.749, 6.509, 8.166], [7.314, 9.563, 12.438], [9.295, 8.394, 13.622], [5.746, 3.326, 8.886], [9.123, 0.885, 9.378], [5.2, 7.362, 10.12], [5.972, 8.356, 9.088], [3.092, 10.142, 5.475], [4.138, 3.494, 8.736], [4.504, 0.296, 15.265], [-0.088, 7.677, 21.307], [-0.04, 9.428, 23.262], [9.116, 9.52, 19.352], [1.326, 9.427, 21.787], [6.303, 7.776, 17.351], [3.581, 8.305, 18.918], [6.575, 2.42, 21.806], [-0.083, 7.806, 19.131], [5.164, 0.675, 21.317], [7.868, 9.358, 17.656], [4.55, 5.954, 17.867], [9.167, 4.171, 22.898], [0.854, 5.992, 19.631], [8.019, 9.424, 23.327], [0.167, 4.14, 19.209], [7.552, 1.865, 15.453], [7.686, 4.17, 21.519], [6.788, 4.075, 17.652], [6.575, 5.921, 21.805], [2.762, 9.425, 23.322], [8.021, 5.924, 23.327], [1.326, 2.426, 21.784], [6.328, 0.316, 17.428], [4.74, 6.726, 16.094], [0.796, 3.668, 17.378], [10.272, 10.125, 14.926], [6.578, 9.422, 21.801], [1.173, 9.546, 19.608], [1.442, 4.561, 14.843], [5.205, 2.42, 23.278], [5.159, 4.17, 21.319], [1.325, 5.927, 21.787], [2.441, 7.677, 21.503], [8.836, 4.853, 18.824], [7.69, 7.672, 21.514], [9.165, 7.673, 22.897], [5.052, 4.257, 18.969], [6.268, 5.849, 19.713], [5.161, 7.666, 21.319], [8.02, 2.42, 23.331], [9.167, 0.674, 22.896], [5.206, 5.919, 23.278], [2.386, 9.377, 17.846], [-0.09, 4.176, 21.306], [5.322, 0.757, 19.096], [3.606, 5.41, 15.267], [6.276, 9.426, 19.591], [-0.038, 2.426, 23.263], [5.631, 1.788, 15.991], [6.419, 2.514, 19.683], [3.908, 4.174, 22.9], [5.204, 9.423, 23.268], [2.563, 2.447, 17.804], [1.207, 2.301, 19.617], [2.443, 0.674, 21.501], [9.194, 2.416, 19.306], [3.908, 7.673, 22.9], [3.15, 3.91, 18.995], [9.106, 0.515, 17.395], [10.266, 0.697, 19.123], [2.439, 4.179, 21.503], [-0.039, 5.924, 23.264], [5.344, 7.599, 19.165], [-0.086, 0.68, 21.305], [3.91, 0.673, 22.898], [0.934, 8.127, 17.483], [1.138, 0.782, 17.275], [7.692, 0.673, 21.511], [7.853, 5.871, 17.215], [2.763, 2.426, 23.314], [2.762, 5.927, 23.319], [4.428, 8.744, 13.987], [5.34, 3.005, 14.445], [3.024, 3.176, 15.986], [0.088, 4.169, 15.82], [9.329, 9.148, 14.804], [8.709, 7.431, 18.155], [8.214, 3.872, 14.26], [7.832, 3.38, 18.914], [9.813, 2.538, 15.415], [9.251, 0.95, 12.561], [9.334, 5.342, 16.142], [4.21, 9.491, 15.154], [10.22, 0.881, 16.106], [7.165, 5.245, 14.003], [6.471, 5.845, 15.509], [4.797, 2.434, 17.744], [3.421, 0.588, 18.565], [2.688, 4.36, 15.336], [8.452, 2.763, 14.992], [7.331, 6.754, 13.126]]}, "run_times": ["melt and quench of 2 cells with the learned potential PET-MAD, 64 runs (164 atoms): 2,103 to 6,297 s each on 4 vCPUs (AMD EPYC, Intel Xeon).", "r²SCAN relaxation, 128 runs (164 atoms): 118 to 925 s each on 16 vCPUs (AMD EPYC, Intel Xeon).", "HSE06 single point, 4 runs (164 atoms): 369 to 558 s each on 16 vCPUs (AMD EPYC)."]}